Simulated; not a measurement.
{"formula": "FeTe6O13", "space_group": "P-1", "property": "electric field gradients and quadrupole couplings", "method": {"name": "r²SCAN+U (U = 2.5 eV on Fe)", "program": "dft", "known_error": "In our tests on 74 crystals, none a known magnet or with a U, 83 quadrupole couplings lay typically 10% from the measured ones, but small ones can be far off, and in four salts with nearly degenerate d orbitals Fe's Mössbauer splittings were mostly 1.6 to 3 times too large."}, "notes": ["The gradients are for atoms at rest. Vzz is the tensor's principal value of largest size. A coupling is the size of eQVzz/h, for the isotope's tabulated quadrupole moment Q (Stone, IAEA, INDC(NDS)-0833, 2021). A site's number counts its element's sites in the structure's order.", "Spin–orbit coupling is left out, which can move the gradients at and beside Te. In our tests it moved some heavy elements' by next to nothing, and Bi's in Bi₂Se₃ by over half.", "The gradients are those of the magnetic state, whose order, uneven filling of the orbitals or slight distortion can give a site a gradient or an asymmetry that the structure's symmetry forbids. Where it makes a site's atoms differ, the largest is given. An NQR line leaves out the hyperfine field of that order, which would split it.", "The remaining notes are on the crystal's structure and ground state.", "The crystal's structure is within 0.1 Å of space group R-3.", "In our tests on oxides, the gap in r²SCAN with a U missed measured ones by 0.5 eV on average, and was about as often too wide as too narrow.", "r²SCAN+U can choose the wrong magnetic order, or give one to a crystal that really has none.", "With a U, an order of the d orbitals can distort a crystal far more than it really does."], "caution": "Some of these results are doubtful; see the notes after them.", "values": {"sites": {"Fe": {"Vzz_1e21_V_per_m2": -17.8, "asymmetry": 0.93}, "Te1": {"Vzz_1e21_V_per_m2": -55.9, "asymmetry": 0.3}, "Te2": {"Vzz_1e21_V_per_m2": -55.9, "asymmetry": 0.29}, "Te3": {"Vzz_1e21_V_per_m2": -50.5, "asymmetry": 0.53}, "Te4": {"Vzz_1e21_V_per_m2": -56.9, "asymmetry": 0.29}, "Te5": {"Vzz_1e21_V_per_m2": -50.5, "asymmetry": 0.53}, "Te6": {"Vzz_1e21_V_per_m2": -50.5, "asymmetry": 0.54}, "O1": {"Vzz_1e21_V_per_m2": 11.7, "asymmetry": 0.23, "Vzz_axis": "towards a neighbouring Te", "isotope": "17O", "quadrupole_coupling_size_MHz": 7.27, "highest_NQR_line_MHz": 2.16}, "O2": {"Vzz_1e21_V_per_m2": 9.4, "asymmetry": 0.74, "Vzz_axis": "at 18° to its shortest bond (to Te)", "isotope": "17O", "quadrupole_coupling_size_MHz": 5.82, "highest_NQR_line_MHz": 1.61}, "O3": {"Vzz_1e21_V_per_m2": 12.4, "asymmetry": 0.44, "Vzz_axis": "at 17° to its shortest bond (to Te)", "isotope": "17O", "quadrupole_coupling_size_MHz": 7.7, "highest_NQR_line_MHz": 2.23}, "O4": {"Vzz_1e21_V_per_m2": 12.4, "asymmetry": 0.44, "Vzz_axis": "at 17° to its shortest bond (to Te)", "isotope": "17O", "quadrupole_coupling_size_MHz": 7.69, "highest_NQR_line_MHz": 2.23}, "O5": {"Vzz_1e21_V_per_m2": 11.7, "asymmetry": 0.21, "Vzz_axis": "towards a neighbouring Te", "isotope": "17O", "quadrupole_coupling_size_MHz": 7.26, "highest_NQR_line_MHz": 2.16}, "O6": {"Vzz_1e21_V_per_m2": 12.1, "asymmetry": 0.34, "Vzz_axis": "towards a neighbouring Te", "isotope": "17O", "quadrupole_coupling_size_MHz": 7.47, "highest_NQR_line_MHz": 2.19}, "O7": {"Vzz_1e21_V_per_m2": 12.5, "asymmetry": 0.43, "Vzz_axis": "at 16° to its shortest bond (to Te)", "isotope": "17O", "quadrupole_coupling_size_MHz": 7.74, "highest_NQR_line_MHz": 2.24}, "O8": {"Vzz_1e21_V_per_m2": 12.1, "asymmetry": 0.34, "Vzz_axis": "towards a neighbouring Te", "isotope": "17O", "quadrupole_coupling_size_MHz": 7.49, "highest_NQR_line_MHz": 2.2}, "O9": {"Vzz_1e21_V_per_m2": 11.7, "asymmetry": 0.2, "Vzz_axis": "towards a neighbouring Te", "isotope": "17O", "quadrupole_coupling_size_MHz": 7.25, "highest_NQR_line_MHz": 2.16}, "O10": {"Vzz_1e21_V_per_m2": 9.31, "asymmetry": 0.76, "Vzz_axis": "at 17° to its shortest bond (to Te)", "isotope": "17O", "quadrupole_coupling_size_MHz": 5.76, "highest_NQR_line_MHz": 1.59}, "O11": {"Vzz_1e21_V_per_m2": -10.9, "asymmetry": 0.01, "Vzz_axis": "at 86° to its shortest bond (to Te)", "isotope": "17O", "quadrupole_coupling_size_MHz": 6.74, "highest_NQR_line_MHz": 2.02}, "O12": {"Vzz_1e21_V_per_m2": 9.28, "asymmetry": 0.76, "Vzz_axis": "at 17° to its shortest bond (to Te)", "isotope": "17O", "quadrupole_coupling_size_MHz": 5.74, "highest_NQR_line_MHz": 1.58}, "O13": {"Vzz_1e21_V_per_m2": 12.1, "asymmetry": 0.34, "Vzz_axis": "towards a neighbouring Te", "isotope": "17O", "quadrupole_coupling_size_MHz": 7.49, "highest_NQR_line_MHz": 2.2}}}, "structure": {"cell": {"a": 8.692, "b": 8.721, "c": 8.731, "alpha": 71.92, "beta": 72.01, "gamma": 72.11}, "sites": [["Fe", "2i", 0.2431, 0.2422, 0.2428], ["Te", "2i", 0.031, 0.9209, 0.3229], ["Te", "2i", 0.0777, 0.6773, 0.9706], ["Te", "2i", 0.1668, 0.4871, 0.5575], ["Te", "2i", 0.3248, 0.0295, 0.9202], ["Te", "2i", 0.4418, 0.8331, 0.5135], ["Te", "2i", 0.4876, 0.5577, 0.1663], ["O", "2i", 0.0441, 0.383, 0.1342], ["O", "2i", 0.101, 0.4224, 0.3973], ["O", "2i", 0.11, 0.8751, 0.8008], ["O", "2i", 0.1257, 0.1986, 0.8887], ["O", "2i", 0.1366, 0.0418, 0.3837], ["O", "2i", 0.1972, 0.699, 0.4453], ["O", "2i", 0.2003, 0.8889, 0.1253], ["O", "2i", 0.3001, 0.5551, 0.8045], ["O", "2i", 0.385, 0.1357, 0.0405], ["O", "2i", 0.3973, 0.1011, 0.422], ["O", "2i", 0.4118, 0.4112, 0.4109], ["O", "2i", 0.4213, 0.3975, 0.1016], ["O", "2i", 0.446, 0.196, 0.6983]], "relaxed_in": "r²SCAN+U (U = 2.5 eV on Fe)", "starting_structure": "a calculated one from the Materials Project"}, "ground_state": {"method": "r²SCAN+U", "program": "dft", "energy_above_hull_meV_per_atom": 2, "magnetic_order": "antiferromagnetic"}, "notes_on_the_results": {"notes": ["By Löwdin's projections, O3's p orbital along the axis of Vzz holds 1.45 electrons, and the two across it 1.82 each on average; O4's p orbital along the axis of Vzz holds 1.45 electrons, and the two across it 1.82 each on average; O7's p orbital along the axis of Vzz holds 1.45 electrons, and the two across it 1.82 each on average. These counts move charge from anions to cations, so they compare only between sites with like neighbours, and to about 0.03 electron. In our tests such counts followed large changes of a gradient, but not always those of about 10%.", "Where the asymmetry is near 1, Vzz's sign and axis say little.", "The remaining notes are on the crystal's structure and ground state.", "The crystal's relaxation began in space group R-3 with 40 atoms in the primitive cell, and didn't keep that symmetry.", "The electrons with a U may settle in several states, and this is the lowest that a search found in this cell."]}, "run_times": {"this_property": ["r²SCAN+U single point with electric field gradients (40 atoms, 80 k-points, spin-polarised): 5.0 min on 16 vCPUs (AMD EPYC).", "r²SCAN+U single point (40 atoms, 80 k-points, spin-polarised): 6.3 min on 16 vCPUs (AMD EPYC).", "Together these used 3.0 vCPU-hours."]}}